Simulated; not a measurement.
{"formula": "Y2MgGe2", "space_group": "P4/mbm", "property": "Seebeck coefficient against doping and temperature", "of": {"carriers": "electrons"}, "method": {"name": "Boltzmann equation at a constant relaxation time, on HSE06's bands with spin–orbit coupling, as our own script fitted them to its levels and r²SCAN's", "program": "The DFT code and BoltzTraP2 26.3.1", "known_error": "In our tests on five undoped semimetals at 300 K, it had the wrong sign in two, and missed the measured coefficients by 8 to 79 μV/K, while it gave another, Fe₂VAl, a false gap of about 1 eV. In later tests with the DFT code on ScAs and WSi₂, whose bands overlap by over 1 eV, it had the right signs, and missed their small coefficients by up to 7 μV/K. Our only test on a doped crystal whose bands overlap by over 0.1 eV in r²SCAN was Cu₃SbSe₄, which is really a semiconductor, and there it missed measured coefficients by up to 370 μV/K."}, "notes": ["Each mass is that of one parabolic band with as many electrons and the same conductivity or Seebeck coefficient. Those are of the electrons alone, and count the undoped crystal's own among them.", "The values without an axis are for grains of all orientations side by side.", "While one sign of carrier conducts, the coefficient depends on how the relaxation time changes with energy, and not on its length. The second set of values has scattering in proportion to the density of states, which in doped crystals missed measurements by more, nearly always falling short, and sometimes had the wrong sign. Among undoped semimetals it had the measured sign in CoSi, NbP, NbAs, TaAs and ScAs, but on r²SCAN's bands not in Fe₂VAl.", "Doping only moves the Fermi level in the static crystal's bands, which is crude at 10²¹ per cm³. Phonon drag and polarons are left out, and whether the crystal can be so doped or so heated isn't calculated."], "caution": "Some of these results are doubtful; see the notes after them.", "structure": {"cell": {"a": 7.264, "c": 4.242}, "sites": [["Y", "4g", 0.1781, 0.6781, 0], ["Mg", "2b", 0, 0, 0.5], ["Ge", "4h", 0.3775, 0.8775, 0.5]], "relaxed_in": "r²SCAN", "starting_structure": "a calculated one from the Materials Project"}, "values": {"net_doping_per_cm3": [1e+18, 1e+19, 1e+20, 1e+21], "seebeck_coefficient_microvolt_per_K": {"300 K": [1, 1, 1, 3], "600 K": [3, 3, 3, 5], "900 K": [5, 5, 5, 6]}, "seebeck_coefficient_with_scattering_by_density_of_states_microvolt_per_K": {"300 K": [5, 5, 5, 7], "600 K": [7, 7, 7, 10], "900 K": [7, 7, 8, 9]}, "seebeck_coefficient_by_axis_microvolt_per_K": {"a": {"300 K": [5, 5, 5, 6], "600 K": [11, 11, 11, 11], "900 K": [17, 17, 16, 16]}, "c": {"300 K": [-3, -3, -3, -1], "600 K": [-5, -5, -5, -2], "900 K": [-7, -7, -7, -3]}}, "conductivity_over_relaxation_time_1e18_per_ohm_m_s": {"300 K": [160, 160, 160, 160], "600 K": [160, 160, 160, 150], "900 K": [160, 160, 160, 150]}, "conductivity_over_relaxation_time_by_axis_1e18_per_ohm_m_s": {"a": {"300 K": [120, 120, 120, 110], "600 K": [120, 120, 120, 110], "900 K": [120, 120, 120, 120]}, "c": {"300 K": [230, 230, 230, 240], "600 K": [230, 230, 230, 230], "900 K": [230, 230, 230, 230]}}, "undoped_seebeck_coefficient_microvolt_per_K": {"300 K": 1, "600 K": 3, "900 K": 5}, "undoped_seebeck_coefficient_with_scattering_by_density_of_states_microvolt_per_K": {"300 K": 5, "600 K": 7, "900 K": 7}, "undoped_seebeck_coefficient_by_axis_microvolt_per_K": {"a": {"300 K": 5, "600 K": 11, "900 K": 17}, "c": {"300 K": -3, "600 K": -5, "900 K": -7}}, "undoped_conductivity_over_relaxation_time_1e18_per_ohm_m_s": {"300 K": 160, "600 K": 160, "900 K": 160}, "undoped_conductivity_over_relaxation_time_by_axis_1e18_per_ohm_m_s": {"a": {"300 K": 120, "600 K": 120, "900 K": 120}, "c": {"300 K": 230, "600 K": 230, "900 K": 230}}, "undoped_carriers_of_each_sign_per_cm3": {"300 K": 9.7e+20, "600 K": 1e+21, "900 K": 1.1e+21}, "fermi_level_above_the_conduction_band_bottom_eV": {"300 K": [0.47, 0.47, 0.48, 0.57], "600 K": [0.47, 0.47, 0.48, 0.57], "900 K": [0.47, 0.47, 0.48, 0.57]}, "conductivity_mass_in_electron_masses": {"300 K": [0.37, 0.37, 0.38, 0.49], "600 K": [0.39, 0.39, 0.4, 0.51], "900 K": [0.43, 0.43, 0.44, 0.53]}, "seebeck_mass_in_electron_masses": {"300 K": [0.57, 0.57, 0.56, 0.59], "600 K": [0.61, 0.61, 0.61, 0.62], "900 K": [0.65, 0.65, 0.65, 0.64]}, "overlap_of_these_bands_eV": 0.98}, "ground_state": {"method": "r²SCAN", "program": "dft", "energy_above_hull_meV_per_atom": 0, "magnetic_order": "none"}, "notes_on_the_results": {"notes": ["The bands are r²SCAN's, corrected by a fit to HSE06's own levels at 51 k-points. Near the edges the fit misses a point that is left out of it by about 7 meV, on average.", "The bands have an overlap of 0.98 eV, against an overlap of 0.83 eV in r²SCAN with spin–orbit coupling. A narrow gap or an overlap can change much with the method, and these results with it. HSE06 was made self-consistent on a thin k-mesh, which can widen a narrow gap by about 0.05 eV.", "Within 0.3 eV of their bottom, the conduction bands have minima at a point near k = (0.45, 0, 0) (4 valleys) and at a point near k = (0.35, 0.32, 0) (4 valleys, 0.19 eV higher). Here k is in the reciprocal axes of the conventional cell. Valleys with a barrier of under 15 meV between them count as one.", "BoltzTraP2 interpolated the bands from 675 k-points that symmetry leaves distinct, and misses further points in and around the overlap by about 7 meV.", "If the real crystal has a gap, even HSE06 may leave it too narrow or closed, since the structure was relaxed without one, which can move the bonds that set it.", "The undoped crystal's own electrons and holes change the coefficient by 10 μV/K or more up to 10²¹ per cm³ at 300 K, up to 10²¹ at 600 K and up to 10²¹ at 900 K, and the second set's often at heavier doping and lower temperature too. Those values, of which some even have their sign reversed, hang on the overlap, and on giving electrons and holes the same relaxation time.", "The undoped values hang on the overlap, and the coefficient above all on the assumption that electrons and holes have the same relaxation time.", "No doping that was calculated gives the coefficient the carriers' own sign, so they have no power factor."]}, "run_times": {"this_property": ["r²SCAN+SOC single point with band energies, 12 runs (10 atoms, 224 k-points): from 13 s (bands at 7 k-points) to 62 s (bands at 87 k-points) on 16 vCPUs, summing to 5.6 min.", "Gaussian-process model of a hybrid's correction to the bands, 4 runs: 2 to 3 s each on 4 vCPUs (AMD EPYC), summing to 9 s.", "HSE06+SOC single point with band energies, 3 runs (10 atoms, 16 k-points, light settings): from 5.9 min (bands at 13 k-points) to 8.3 min (bands at 18 k-points) on 16 vCPUs (AMD EPYC), summing to 21 min.", "BoltzTraP2, band interpolation and Boltzmann transport (10 atoms, 10 bands, 675 irreducible k-points): 27 s on 4 vCPUs (AMD EPYC).", "BoltzTraP2, band interpolation and search for valleys (10 atoms, 10 bands, 675 irreducible k-points): 23 s on 4 vCPUs (AMD EPYC).", "Together these used 7.1 vCPU-hours."]}}